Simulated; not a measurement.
{"formula": "Zn2Cr2O7", "space_group": "Cm", "property": "band gap", "method": {"name": "HSE06, without phonons or spin–orbit coupling", "program": "dft", "known_error": "In our tests on 44 magnetic insulators of 3d metals, HSE06 missed the measured gap, mostly an edge of absorption, by 0.7 eV on average, and was usually too wide."}, "notes": ["The least direct gap is taken within one spin.", "Coordinates of k are in the reciprocal axes of the conventional cell.", "The remaining notes are on the crystal's structure and ground state.", "r²SCAN+U can choose the wrong magnetic order, or give one to a crystal that really has none.", "With a U, an order of the d orbitals can distort a crystal far more than it really does."], "values": {"band_gap_eV": 2.03, "gap_type": "indirect", "valence_top_at": "zone-boundary point k = (0, 0, 0.5)", "conduction_bottom_at": "Γ", "least_direct_gap_eV": 2.19, "least_direct_gap_at": "zone-boundary point k = (0, 0, 0.5)", "sizes_of_the_largest_moments_within_atomic_spheres_μB": {"Cr": 1.57}}, "structure": {"cell": {"a": 6.55, "b": 8.399, "c": 5.051, "beta": 107}, "sites": [["Zn", "4b", 0, 0.1865, 0], ["Cr", "2a", 0.2059, 0, 0.6313], ["Cr", "2a", 0.6806, 0, 0.4474], ["O", "2a", 0.0709, 0, 0.2679], ["O", "2a", 0.4851, 0, 0.5863], ["O", "2a", 0.9145, 0, 0.7118], ["O", "4b", 0.1732, 0.3427, 0.2614], ["O", "4b", 0.2488, 0.1778, 0.8264]], "relaxed_in": "r²SCAN+U (U = 1 eV on Cr)", "starting_structure": "a calculated one from the Alexandria database"}, "ground_state": {"method": "r²SCAN+U", "program": "dft", "energy_above_hull_meV_per_atom": 78, "band_gap_eV": 0.75, "magnetic_order": "ferromagnetic"}, "notes_on_the_results": {"notes": ["Both edges belong to the majority spin.", "The remaining notes are on the crystal's structure and ground state.", "The crystal's relaxation began in space group C2/m with 11 atoms in the primitive cell, and didn't keep that symmetry."]}, "run_times": {"this_property": ["HSE06 single point with band energies (11 atoms, 60 k-points, bands at 4 k-points, spin-polarised): 43 s on 16 vCPUs (AMD EPYC)."]}}